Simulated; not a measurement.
{"formula": "Ba3PbTe4", "space_group": "Pmmm", "property": "Bader charges", "method": {"name": "r²SCAN+rVV10, with Bader's analysis of the density", "program": "our DFT code", "known_error": "In our tests on over 100 crystals, our DFT code's and VASP's mean charges of an element differed by 0.01 e in the median, and by about 0.3 e at most, in perchlorates, where our DFT code's match a calculation with all the electrons."}, "notes": ["Sites are numbered by element in the order of the structure's list, and are given only where an element's atoms differ by 0.05 e or more.", "A Bader charge is not an oxidation state: in a salt it's usually smaller, and in an alloy it also counts how the atoms share the space.", "Our own script averages the atoms' charges, and gives any maximum of the density on a bond between two like atoms of a non-metal or metalloid to those atoms.", "The values leave out spin–orbit coupling.", "The remaining notes are on the crystal's structure and ground state.", "Without spin–orbit coupling, the gap in r²SCAN+rVV10 of a compound of Pb, Bi or Po can be far wider than the real one, as it is in PbTe and Bi₂Te₃.", "With spin–orbit coupling a gap in r²SCAN+rVV10 is usually too narrow, so it needn't be nearer the real one than the gap without."], "values": {"mean_charges_e": {"Ba": 1.4, "Pb": 0.83, "Te": -1.26}, "charges_of_unlike_sites_e": {"Te1": -1.41, "Te2": -1.2, "Te3": -1.21}, "mean_basin_volumes_Å3": {"Ba": 29.2, "Pb": 30.4, "Te": 52.5}}, "structure": {"cell": {"a": 4.871, "b": 6.901, "c": 9.76}, "sites": [["Ba", "1a", 0, 0, 0], ["Ba", "2t", 0.5, 0.5, 0.2542], ["Pb", "1c", 0, 0, 0.5], ["Te", "1e", 0, 0.5, 0], ["Te", "1g", 0, 0.5, 0.5], ["Te", "2s", 0.5, 0, 0.2633]], "relaxed_in": "r²SCAN+rVV10", "starting_structure": "a calculated one, made by putting other elements into a structure from the Materials Project or the Crystallography Open Database and relaxing it with the learned potential PET-OMat"}, "ground_state": {"method": "r²SCAN+rVV10", "program": "our DFT code", "energy_above_hull_meV_per_atom": 29, "magnetic_order": "none"}, "run_times": {"this_property": ["Our DFT code, r²SCAN+rVV10 single point with Bader charges (8 atoms, 120 k-points): 19 s on 4 vCPUs (Intel Xeon)."]}}